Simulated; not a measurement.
{"pair": "Ir–Bi", "atomic_numbers": [77, 83], "series": ["Short-range repulsion between Ir and another atom", "Short-range repulsion between Bi and another atom"], "about": "The energy of two neutral atoms as they're pushed together, over that of the separate atoms in the same method. It sets how an ion scatters and slows in plasma etching, sputtering and implantation. Each value is that of the lowest electronic state found with the nuclei at rest. A real collision can be too fast to stay in that state, and can eject electrons, and in a solid the neighbours change the last few eV.", "method": "All-electron calculations in PySCF, spin-unrestricted, with scalar relativity (spin-free X2C), Gaussian nuclei, density fitting and no spin–orbit coupling. The basis is Dyall's uncontracted all-electron triple-zeta one, to which we added even-tempered diffuse functions, and d and f functions in its gaps. It has no counterpoise correction. Of the functionals, r²SCAN is the main one, and only ωB97M-V has a term for dispersion.", "search": "At each distance r²SCAN searched the spins and the numbers of filled σ, π, δ and φ orbitals, in the like double-zeta basis, with real orbitals and the symmetry C2v. It moved one electron at a time, tried the neighbouring distances' configurations and orbitals, and tried opposite spins on the two atoms. The other methods ranked up to twelve of its configurations within 2 eV of its lowest, in that basis. Its own lowest few and each of theirs were then run in the triple-zeta basis, where each method gives its lowest. They all start from r²SCAN's orbitals, so they can miss a state that it puts higher or lacks, as where Hartree–Fock would part the two spins further, or slide into another of the same symmetry. No solution's stability was tested, so one may be a saddle point, and too high. For each free atom, up to eight within 2 eV were run in every method. A d-block atom was also run from every high-spin filling of its s and d orbitals, and of their hybrids. Under about 100 eV, Hartree–Fock then made a like search of its own for the pair, and gives the lower of its two results. MP2 and CCSD(T) weren't run on that search's states.", "correlated_methods": "CCSD(T) is unrestricted MP2 in the triple-zeta basis, plus the difference between CCSD(T) and MP2 in the double-zeta one, without its highest empty orbitals. For the pair it's the lowest over the configurations that are lowest in r²SCAN, ωB97M-V or MP2. A run with an amplitude over 0.6 has broken down, and isn't counted, for the pair or for an atom. CCSD(T) also needs the same Hartree–Fock determinant in both bases. So under 100 eV it isn't given where a jump in the difference between their MP2 correlation energies suggests otherwise, as at about 0.2% of points. MP2 and CCSD(T) correlate the outer 24 of the 160 electrons, and are given only at distances where a gap still lies between those and the rest. In MP2 tests of four heavy pairs that freeze shallow shells, that raised the repulsion by up to 4% at 20 to 110 eV, and by up to 16% at a few eV.", "formulas": "ZBL, Kr–C and Molière aren't calculations of this pair. They're the general screened Coulomb formulas that simulators of sputtering and implantation use, with the last two on Firsov's screening length, as in SDTrimSP's manual (Mutzke et al., report IPP 2019-02).", "numerical_checks": "A sample of 89 pairs was searched again, about twice as widely. Atoms with open d shells are the hardest to search, and there is one such atom in 39 of those pairs, and two in 14. Of the sample's 1845 distances, the second search was over 0.05 eV lower at 5 (at worst by 0.08 eV, for Mg–La at 2.2 Å, or 4% of its energy of 2.11 eV), and the first at 4 (at worst by 0.12 eV, for Br–Zr at 2 Å, or 7.1% of its energy of -1.67 eV). At 24 test geometries of 12 pairs, a much finer grid, exact integrals on the same density, and dropping fewer nearly dependent functions each moved r²SCAN's repulsion by at most 0.004 eV, and at most 0.7%.", "lab_check": "This sort of pair hasn't been checked against measurements, which we have only for pairs of noble gases. Pairs of noble gases missed our check against 26 curves of 14 pairs, which were fitted to the scattering of fast beams between 1954 and 1974, and mostly come from one review (Leonas, Sov. Phys. Usp. 15, 266 (1973)). At the middles of those curves, from 0.4 to 78 eV, r²SCAN's closest approach is off by a mean 5.4% (the mark was 5%, the signed mean is +3.7% and the worst 13%), CCSD(T)'s by 5.4% and the ZBL formula's by 9.7%. In its changes between pairs, of a mean 0.61 Å, r²SCAN is off by 21% (the mark was a third), with the right sign in 219 of the 222 over 0.1 Å.", "doubts": ["All the methods lack spin–orbit coupling, which is strong in Bi and Ir. In rough tests of six pairs with W, Pt, Pb or Bi (smeared r²SCAN without spin, in the double-zeta basis), it raised the repulsion by 8 to 48% at 2 to 5 eV, and moved it by up to 5% near 35 eV, and by at most 0.6% over 200 eV. So the last few eV are probably too low, and the free atom's spin needn't be the real one's.", "Some of these results are doubtful; see the notes after them."], "free_atoms_in_r²SCAN": {"Ir": {"spin": 3, "highest_filled_level_eV": -5.71}, "Bi": {"spin": 3, "highest_filled_level_eV": -5.56}}, "energies_eV": [{"distance_Å": 0.45, "r²SCAN": 8285.2, "LDA": 8262.9, "PBE0": 8278.8, "ωB97M-V": 8283.5, "Hartree–Fock": 8295.9, "MP2": 8287.5, "CCSD(T)": 8289.1, "ZBL": 9603.1, "Kr–C": 7766.5, "Molière": 10017.4}, {"distance_Å": 0.5, "r²SCAN": 5764.7, "LDA": 5746.9, "PBE0": 5759.4, "ωB97M-V": 5762.9, "Hartree–Fock": 5770.1, "ZBL": 6865.0, "Kr–C": 5456.0, "Molière": 7227.9}, {"distance_Å": 0.6, "r²SCAN": 3030.4, "LDA": 3017.0, "PBE0": 3027.0, "ωB97M-V": 3029.6, "Hartree–Fock": 3035.8, "ZBL": 3699.1, "Kr–C": 2840.9, "Molière": 3881.0}, {"distance_Å": 0.7, "r²SCAN": 1712.0, "LDA": 1701.3, "PBE0": 1709.6, "ωB97M-V": 1711.6, "Hartree–Fock": 1718.2, "ZBL": 2102.2, "Kr–C": 1558.9, "Molière": 2145.9}, {"distance_Å": 0.8, "r²SCAN": 1008.6, "LDA": 1000.1, "PBE0": 1007.0, "ωB97M-V": 1008.6, "Hartree–Fock": 1015.2, "ZBL": 1243.7, "Kr–C": 886.9, "Molière": 1211.7}, {"distance_Å": 0.9, "r²SCAN": 615.3, "LDA": 608.4, "PBE0": 614.3, "ωB97M-V": 615.5, "Hartree–Fock": 621.9, "MP2": 618.3, "CCSD(T)": 619.3, "ZBL": 760.3, "Kr–C": 517.7, "Molière": 695.1}, {"distance_Å": 1.0, "r²SCAN": 386.7, "LDA": 380.8, "PBE0": 386.0, "ωB97M-V": 386.9, "Hartree–Fock": 393.1, "MP2": 388.6, "CCSD(T)": 389.7, "ZBL": 477.9, "Kr–C": 307.7, "Molière": 403.7}, {"distance_Å": 1.1, "r²SCAN": 247.8, "LDA": 242.6, "PBE0": 247.4, "ωB97M-V": 248.1, "Hartree–Fock": 254.3, "MP2": 249.1, "CCSD(T)": 250.4, "ZBL": 308.0, "Kr–C": 185.5, "Molière": 236.9}, {"distance_Å": 1.2, "r²SCAN": 160.3, "LDA": 155.8, "PBE0": 160.0, "ωB97M-V": 160.7, "Hartree–Fock": 166.7, "MP2": 160.9, "CCSD(T)": 162.4, "ZBL": 202.9, "Kr–C": 112.9, "Molière": 140.1}, {"distance_Å": 1.3, "r²SCAN": 104.1, "LDA": 100.3, "PBE0": 104.1, "ωB97M-V": 104.6, "Hartree–Fock": 110.2, "MP2": 104.3, "CCSD(T)": 105.7, "ZBL": 136.4, "Kr–C": 69.34, "Molière": 83.47}, {"distance_Å": 1.4, "r²SCAN": 67.35, "LDA": 63.84, "PBE0": 67.34, "ωB97M-V": 67.97, "Hartree–Fock": 73.3, "MP2": 66.93, "CCSD(T)": 68.48, "ZBL": 93.39, "Kr–C": 42.86, "Molière": 50.02}, {"distance_Å": 1.5, "r²SCAN": 42.53, "LDA": 39.06, "PBE0": 42.48, "ωB97M-V": 43.06, "Hartree–Fock": 48.49, "MP2": 41.35, "CCSD(T)": 43.01, "ZBL": 64.97, "Kr–C": 26.64, "Molière": 30.13}, {"distance_Å": 1.6, "r²SCAN": 25.78, "LDA": 22.64, "PBE0": 25.8, "ωB97M-V": 26.32, "Hartree–Fock": 31.62, "MP2": 24.44, "CCSD(T)": 26.07, "ZBL": 45.83, "Kr–C": 16.64, "Molière": 18.23}, {"distance_Å": 1.8, "r²SCAN": 7.691, "LDA": 4.982, "PBE0": 7.796, "ωB97M-V": 8.241, "Hartree–Fock": 13.13, "MP2": 6.195, "CCSD(T)": 7.752, "ZBL": 23.64, "Kr–C": 6.567, "Molière": 6.749}, {"distance_Å": 2.0, "r²SCAN": 0.349, "LDA": -2.101, "PBE0": 0.52, "ωB97M-V": 0.946, "Hartree–Fock": 5.16, "MP2": -1.227, "CCSD(T)": 0.293, "ZBL": 12.65, "Kr–C": 2.625, "Molière": 2.53}, {"distance_Å": 2.2, "r²SCAN": -2.146, "LDA": -4.442, "PBE0": -1.916, "ωB97M-V": -1.454, "Hartree–Fock": 1.692, "MP2": -3.83, "CCSD(T)": -2.299, "ZBL": 6.954, "Kr–C": 1.06, "Molière": 0.958}, {"distance_Å": 2.4, "r²SCAN": -2.729, "LDA": -4.704, "PBE0": -2.478, "ωB97M-V": -2.156, "Hartree–Fock": 0.255, "MP2": -4.368, "CCSD(T)": -2.768, "ZBL": 3.898, "Kr–C": 0.431, "Molière": 0.366}], "closest_approach": {"about": "The turning point of a head-on collision with that energy in the centre-of-mass frame, by interpolating each method's energies.", "values": [{"energy_eV": 1, "distance_Å": {"r²SCAN": 1.97, "LDA": 1.887, "PBE0": 1.977, "ωB97M-V": 1.997, "Hartree–Fock": 2.267, "MP2": 1.916, "CCSD(T)": 1.968, "ZBL": 2.889, "Kr–C": 2.213, "Molière": 2.191}, "formulas'_errors_in_%_of_r²SCAN's_distance": {"ZBL": 46.6, "Kr–C": 12.3, "Molière": 11.2}, "of_the_methods_but_Hartree–Fock": {"spread_in_%_of_r²SCAN's_distance": 5.6, "against_ZBL": "all stop the atoms closer together"}}, {"energy_eV": 3, "distance_Å": {"r²SCAN": 1.902, "LDA": 1.84, "PBE0": 1.906, "ωB97M-V": 1.919, "Hartree–Fock": 2.106, "MP2": 1.864, "CCSD(T)": 1.902, "ZBL": 2.492, "Kr–C": 1.971, "Molière": 1.965}, "formulas'_errors_in_%_of_r²SCAN's_distance": {"ZBL": 31.0, "Kr–C": 3.6, "Molière": 3.3}, "of_the_methods_but_Hartree–Fock": {"spread_in_%_of_r²SCAN's_distance": 4.2, "against_ZBL": "all stop the atoms closer together"}}, {"energy_eV": 10, "distance_Å": {"r²SCAN": 1.762, "LDA": 1.722, "PBE0": 1.763, "ωB97M-V": 1.77, "Hartree–Fock": 1.86, "MP2": 1.741, "CCSD(T)": 1.763, "ZBL": 2.078, "Kr–C": 1.709, "Molière": 1.721}, "formulas'_errors_in_%_of_r²SCAN's_distance": {"ZBL": 17.9, "Kr–C": -3.0, "Molière": -2.3}, "of_the_methods_but_Hartree–Fock": {"spread_in_%_of_r²SCAN's_distance": 2.7, "against_ZBL": "all stop the atoms closer together"}}, {"energy_eV": 30, "distance_Å": {"r²SCAN": 1.571, "LDA": 1.55, "PBE0": 1.571, "ωB97M-V": 1.574, "Hartree–Fock": 1.612, "MP2": 1.562, "CCSD(T)": 1.573, "ZBL": 1.727, "Kr–C": 1.475, "Molière": 1.501}, "formulas'_errors_in_%_of_r²SCAN's_distance": {"ZBL": 9.9, "Kr–C": -6.1, "Molière": -4.5}, "of_the_methods_but_Hartree–Fock": {"spread_in_%_of_r²SCAN's_distance": 1.6, "against_ZBL": "all stop the atoms closer together"}}, {"energy_eV": 100, "distance_Å": {"r²SCAN": 1.309, "LDA": 1.301, "PBE0": 1.309, "ωB97M-V": 1.311, "Hartree–Fock": 1.324, "MP2": 1.31, "CCSD(T)": 1.313, "ZBL": 1.382, "Kr–C": 1.225, "Molière": 1.265}, "formulas'_errors_in_%_of_r²SCAN's_distance": {"ZBL": 5.5, "Kr–C": -6.5, "Molière": -3.4}, "of_the_methods_but_Hartree–Fock": {"spread_in_%_of_r²SCAN's_distance": 0.9, "against_ZBL": "all stop the atoms closer together"}}, {"energy_eV": 300, "distance_Å": {"r²SCAN": 1.057, "LDA": 1.053, "PBE0": 1.056, "ωB97M-V": 1.057, "Hartree–Fock": 1.062, "MP2": 1.058, "CCSD(T)": 1.059, "ZBL": 1.106, "Kr–C": 1.005, "Molière": 1.055}, "formulas'_errors_in_%_of_r²SCAN's_distance": {"ZBL": 4.7, "Kr–C": -4.9, "Molière": -0.1}, "of_the_methods_but_Hartree–Fock": {"spread_in_%_of_r²SCAN's_distance": 0.6, "against_ZBL": "all stop the atoms closer together"}}, {"energy_eV": 1000, "distance_Å": {"r²SCAN": 0.802, "LDA": 0.8, "PBE0": 0.801, "ωB97M-V": 0.802, "Hartree–Fock": 0.803, "ZBL": 0.844, "Kr–C": 0.778, "Molière": 0.834}, "formulas'_errors_in_%_of_r²SCAN's_distance": {"ZBL": 5.2, "Kr–C": -2.9, "Molière": 4.1}, "of_the_methods_but_Hartree–Fock": {"spread_in_%_of_r²SCAN's_distance": 0.2, "against_ZBL": "all stop the atoms closer together"}}, {"energy_eV": 3000, "distance_Å": {"r²SCAN": 0.602, "LDA": 0.601, "PBE0": 0.601, "ωB97M-V": 0.602, "Hartree–Fock": 0.602, "ZBL": 0.636, "Kr–C": 0.591, "Molière": 0.643}, "formulas'_errors_in_%_of_r²SCAN's_distance": {"ZBL": 5.7, "Kr–C": -1.7, "Molière": 6.9}, "of_the_methods_but_Hartree–Fock": {"spread_in_%_of_r²SCAN's_distance": 0.1, "against_ZBL": "all stop the atoms closer together"}}]}, "momentum_transfer_cross_section": {"about": "The classical scattering integral of 1 − cos θ over the impact area, at that energy in the centre-of-mass frame, by our own quadrature. A calculated curve counts only where it's positive, so the pair's attraction is left out. The nuclear stopping is the energy that the moving atom loses to one at rest, integrated over the impact area, and so is that area times half its loss in a head-on collision. It's for the elements' mean masses, and leaves out electronic stopping.", "values": [{"energy_eV": 100, "area_Å²": {"r²SCAN": 6.11, "LDA": 6.02, "PBE0": 6.1, "ωB97M-V": 6.12, "Hartree–Fock": 6.24, "MP2": 6.1, "CCSD(T)": 6.14, "ZBL": 6.83, "Kr–C": 5.25, "Molière": 5.54}, "formulas'_errors_in_%_of_r²SCAN's_area": {"ZBL": 11.8, "Kr–C": -14.0, "Molière": -9.2}, "nuclear_stopping": {"Ir on Bi": {"energy_in_the_laboratory_eV": 192, "eV_Å²": {"r²SCAN": 585.0, "ZBL": 654.0}}, "Bi on Ir": {"energy_in_the_laboratory_eV": 209, "eV_Å²": {"r²SCAN": 636.0, "ZBL": 711.0}}}}, {"energy_eV": 300, "area_Å²": {"r²SCAN": 4.09, "LDA": 4.06, "PBE0": 4.09, "ωB97M-V": 4.09, "Hartree–Fock": 4.12, "MP2": 4.1, "CCSD(T)": 4.11, "ZBL": 4.44, "Kr–C": 3.61, "Molière": 3.93}, "formulas'_errors_in_%_of_r²SCAN's_area": {"ZBL": 8.6, "Kr–C": -11.6, "Molière": -3.8}, "nuclear_stopping": {"Ir on Bi": {"energy_in_the_laboratory_eV": 576, "eV_Å²": {"r²SCAN": 1180.0, "ZBL": 1280.0}}, "Bi on Ir": {"energy_in_the_laboratory_eV": 626, "eV_Å²": {"r²SCAN": 1280.0, "ZBL": 1390.0}}}}, {"energy_eV": 1000, "area_Å²": {"r²SCAN": 2.41, "LDA": 2.4, "PBE0": 2.41, "ωB97M-V": 2.41, "Hartree–Fock": 2.42, "ZBL": 2.64, "Kr–C": 2.23, "Molière": 2.53}, "formulas'_errors_in_%_of_r²SCAN's_area": {"ZBL": 9.6, "Kr–C": -7.3, "Molière": 5.0}, "nuclear_stopping": {"Ir on Bi": {"energy_in_the_laboratory_eV": 1920, "eV_Å²": {"r²SCAN": 2310.0, "ZBL": 2530.0}}, "Bi on Ir": {"energy_in_the_laboratory_eV": 2087, "eV_Å²": {"r²SCAN": 2510.0, "ZBL": 2750.0}}}}, {"energy_eV": 3000, "area_Å²": {"r²SCAN": 1.39, "LDA": 1.39, "PBE0": 1.39, "ωB97M-V": 1.39, "Hartree–Fock": 1.39, "ZBL": 1.55, "Kr–C": 1.33, "Molière": 1.56}, "formulas'_errors_in_%_of_r²SCAN's_area": {"ZBL": 11.1, "Kr–C": -4.3, "Molière": 12.1}, "nuclear_stopping": {"Ir on Bi": {"energy_in_the_laboratory_eV": 5759, "eV_Å²": {"r²SCAN": 4000.0, "ZBL": 4450.0}}, "Bi on Ir": {"energy_in_the_laboratory_eV": 6262, "eV_Å²": {"r²SCAN": 4350.0, "ZBL": 4830.0}}}}]}, "electronic_states": {"about": "In r²SCAN. The screening is the energy as a share of the bare nuclei's repulsion. The spin is the excess of electrons with one spin over those with the other, or 2S. Where S² is well over S(S + 1), the determinant mixes several spin states, and its spin needn't be the true ground state's. Other methods' spins are given where their lowest configuration's differs. A dipole is positive if the second atom's end is. The next configuration's energy is over the lowest's, and is given only where one that was run lies within 1 eV. It has to differ in its numbers of σ, π, δ or φ electrons, or of doubly filled orbitals.", "values": [{"distance_Å": 0.45, "screening": 0.0405, "electrons": "53 σ, 64 π, 32 δ, 11 φ", "spin": 2, "S²": 2.0, "highest_filled_level_eV": -3.93, "dipole_D": -0.34, "starts_tried": 19}, {"distance_Å": 0.5, "screening": 0.0313, "electrons": "54 σ, 64 π, 32 δ, 10 φ", "spin": 0, "S²": 1.0, "highest_filled_level_eV": -4.4, "dipole_D": 1.56, "spin_in_other_methods": {"LDA": 2, "PBE0": 2, "ωB97M-V": 2, "Hartree–Fock": 2}, "next_configuration_eV": 0.81, "starts_tried": 21}, {"distance_Å": 0.6, "screening": 0.0198, "electrons": "54 σ, 65 π, 32 δ, 9 φ", "spin": 2, "S²": 2.01, "highest_filled_level_eV": -2.03, "dipole_D": 3.01, "next_configuration_eV": 0.15, "starts_tried": 22}, {"distance_Å": 0.7, "screening": 0.013, "electrons": "54 σ, 66 π, 32 δ, 8 φ", "spin": 2, "S²": 2.01, "highest_filled_level_eV": -3.03, "dipole_D": 3.06, "next_configuration_eV": 0.92, "starts_tried": 19}, {"distance_Å": 0.8, "screening": 0.00877, "electrons": "54 σ, 66 π, 32 δ, 8 φ", "spin": 2, "S²": 2.01, "highest_filled_level_eV": -3.66, "dipole_D": 3.09, "next_configuration_eV": 0.94, "starts_tried": 14}, {"distance_Å": 0.9, "screening": 0.00602, "electrons": "54 σ, 66 π, 32 δ, 8 φ", "spin": 2, "S²": 2.01, "highest_filled_level_eV": -4.61, "dipole_D": 2.97, "spin_in_other_methods": {"MP2": 0, "CCSD(T)": 0}, "next_configuration_eV": 0.97, "starts_tried": 10}, {"distance_Å": 1.0, "screening": 0.0042, "electrons": "54 σ, 66 π, 32 δ, 8 φ", "spin": 2, "S²": 2.01, "highest_filled_level_eV": -5.46, "dipole_D": 2.41, "next_configuration_eV": 0.99, "starts_tried": 10}, {"distance_Å": 1.1, "screening": 0.00296, "electrons": "54 σ, 66 π, 32 δ, 8 φ", "spin": 2, "S²": 2.01, "highest_filled_level_eV": -5.51, "dipole_D": 1.85, "next_configuration_eV": 0.94, "starts_tried": 11}, {"distance_Å": 1.2, "screening": 0.00209, "electrons": "54 σ, 66 π, 32 δ, 8 φ", "spin": 2, "S²": 2.01, "highest_filled_level_eV": -5.08, "dipole_D": 1.66, "next_configuration_eV": 0.92, "starts_tried": 33}, {"distance_Å": 1.3, "screening": 0.00147, "electrons": "54 σ, 66 π, 32 δ, 8 φ", "spin": 2, "S²": 2.02, "highest_filled_level_eV": -4.66, "dipole_D": 1.62, "next_configuration_eV": 0.75, "starts_tried": 36}, {"distance_Å": 1.4, "screening": 0.00102, "electrons": "55 σ, 65 π, 32 δ, 8 φ", "spin": 2, "S²": 2.01, "highest_filled_level_eV": -4.2, "dipole_D": 1.5, "next_configuration_eV": 0.56, "starts_tried": 34}, {"distance_Å": 1.5, "screening": 0.000693, "electrons": "56 σ, 64 π, 32 δ, 8 φ", "spin": 0, "S²": 0.0, "highest_filled_level_eV": -4.37, "dipole_D": 0.61, "spin_in_other_methods": {"Hartree–Fock": 2}, "next_configuration_eV": 0.41, "starts_tried": 26}, {"distance_Å": 1.6, "screening": 0.000448, "electrons": "56 σ, 64 π, 32 δ, 8 φ", "spin": 0, "S²": 0.0, "highest_filled_level_eV": -5.0, "dipole_D": 0.57, "starts_tried": 22}, {"distance_Å": 1.8, "screening": 0.00015, "electrons": "56 σ, 64 π, 32 δ, 8 φ", "spin": 0, "S²": 0.0, "highest_filled_level_eV": -5.05, "dipole_D": 0.78, "starts_tried": 29}, {"distance_Å": 2.0, "screening": 7.59e-06, "electrons": "56 σ, 64 π, 32 δ, 8 φ", "spin": 0, "S²": 0.0, "highest_filled_level_eV": -4.63, "dipole_D": 1.13, "spin_in_other_methods": {"Hartree–Fock": 2}, "next_configuration_eV": 0.68, "starts_tried": 30}, {"distance_Å": 2.2, "screening": -5.13e-05, "electrons": "56 σ, 64 π, 32 δ, 8 φ", "spin": 0, "S²": 0.0, "highest_filled_level_eV": -4.45, "dipole_D": 1.42, "next_configuration_eV": 0.18, "starts_tried": 37}, {"distance_Å": 2.4, "screening": -7.12e-05, "electrons": "56 σ, 65 π, 31 δ, 8 φ", "spin": 2, "S²": 2.14, "highest_filled_level_eV": -4.64, "dipole_D": 0.55, "spin_in_other_methods": {"LDA": 0, "Hartree–Fock": 0, "MP2": 0, "CCSD(T)": 0}, "next_configuration_eV": 0.23, "starts_tried": 36}]}, "convergence_with_the_basis": [{"distance_Å": 0.6, "r²SCAN_eV": {"double_zeta": 3076.0, "triple_zeta": 3030.4, "quadruple_zeta": 3021.1}, "triple_over_quadruple_in_%": 0.3}, {"distance_Å": 1.1, "r²SCAN_eV": {"double_zeta": 253.5, "triple_zeta": 247.8, "quadruple_zeta": 245.9}, "triple_over_quadruple_in_%": 0.8}, {"distance_Å": 1.6, "r²SCAN_eV": {"double_zeta": 26.46, "triple_zeta": 25.78, "quadruple_zeta": 25.61}, "triple_over_quadruple_in_%": 0.7}, {"distance_Å": 1.8, "r²SCAN_eV": {"double_zeta": 8.017, "triple_zeta": 7.691, "quadruple_zeta": 7.594}, "triple_over_quadruple_in_%": 1.3}], "against_VASP": {"about": "How close VASP's PAW files can come. These are other runs than those above: r²SCAN without spin and with Fermi smearing of 0.3 eV, for the pair and its atoms, so that both codes treat spin and occupations alike. The values are free energies. VASP had its PBE-made files, a cubic box of 11 Å and the stated cutoff. Its error is against PySCF with all electrons, and includes those of its frozen cores, its overlapping spheres, its cutoff and its box, and that of PySCF's basis. The box's reached 3.5% in tests with Cs, at 3 eV. VASP's error is given as a percentage only where the all-electron repulsion is over 3 eV. A null is a run that didn't converge or finish, as VASP's may not where its spheres overlap far.", "values": [{"distance_Å": 1.2, "all_electrons_eV": 158.8, "VASP_eV": {"Ir and Bi at 400 eV": 37.93, "Ir and Bi_d at 400 eV": 80.71, "Ir_sv_GW and Bi_sv_GW at 900 eV": 175.7}, "error_in_%": {"Ir and Bi at 400 eV": -76.1, "Ir and Bi_d at 400 eV": -49.2, "Ir_sv_GW and Bi_sv_GW at 900 eV": 10.7}}, {"distance_Å": 1.3, "all_electrons_eV": 102.6, "VASP_eV": {"Ir and Bi at 400 eV": 28.82, "Ir and Bi_d at 400 eV": 56.84, "Ir_sv_GW and Bi_sv_GW at 900 eV": 111.0}, "error_in_%": {"Ir and Bi at 400 eV": -71.9, "Ir and Bi_d at 400 eV": -44.6, "Ir_sv_GW and Bi_sv_GW at 900 eV": 8.2}}, {"distance_Å": 1.4, "all_electrons_eV": 65.72, "VASP_eV": {"Ir and Bi at 400 eV": 21.87, "Ir and Bi_d at 400 eV": 40.1, "Ir_sv_GW and Bi_sv_GW at 900 eV": 69.45}, "error_in_%": {"Ir and Bi at 400 eV": -66.7, "Ir and Bi_d at 400 eV": -39.0, "Ir_sv_GW and Bi_sv_GW at 900 eV": 5.7}}, {"distance_Å": 1.5, "all_electrons_eV": 40.89, "VASP_eV": {"Ir and Bi at 400 eV": 16.03, "Ir and Bi_d at 400 eV": 27.57, "Ir_sv_GW and Bi_sv_GW at 900 eV": 42.55}, "error_in_%": {"Ir and Bi at 400 eV": -60.8, "Ir and Bi_d at 400 eV": -32.6, "Ir_sv_GW and Bi_sv_GW at 900 eV": 4.1}}, {"distance_Å": 1.6, "all_electrons_eV": 24.3, "VASP_eV": {"Ir and Bi at 400 eV": 10.76, "Ir and Bi_d at 400 eV": 17.85, "Ir_sv_GW and Bi_sv_GW at 900 eV": 25.05}, "error_in_%": {"Ir and Bi at 400 eV": -55.7, "Ir and Bi_d at 400 eV": -26.5, "Ir_sv_GW and Bi_sv_GW at 900 eV": 3.1}}, {"distance_Å": 1.8, "all_electrons_eV": 6.197, "VASP_eV": {"Ir and Bi at 400 eV": 2.484, "Ir and Bi_d at 400 eV": 5.055, "Ir_sv_GW and Bi_sv_GW at 900 eV": 6.337}, "error_in_%": {"Ir and Bi at 400 eV": -59.9, "Ir and Bi_d at 400 eV": -18.4, "Ir_sv_GW and Bi_sv_GW at 900 eV": 2.3}}, {"distance_Å": 2.0, "all_electrons_eV": -1.261, "VASP_eV": {"Ir and Bi at 400 eV": -2.15, "Ir and Bi_d at 400 eV": -1.306, "Ir_sv_GW and Bi_sv_GW at 900 eV": -1.246}}, {"distance_Å": 2.2, "all_electrons_eV": -3.926, "VASP_eV": {"Ir and Bi at 400 eV": -4.077, "Ir and Bi_d at 400 eV": -3.871, "Ir_sv_GW and Bi_sv_GW at 900 eV": -3.928}}, {"distance_Å": 2.4, "all_electrons_eV": -4.483, "VASP_eV": {"Ir and Bi at 400 eV": -4.49, "Ir and Bi_d at 400 eV": -4.452, "Ir_sv_GW and Bi_sv_GW at 900 eV": -4.484}}]}, "notes_on_the_results": {"doubts": ["At 1.8, 2, 2.2, 2.4 Å MP2 is over 1.5 eV and over 10% from CCSD(T), so its second order isn't enough there."]}, "run_times": ["a free atom's levels in PySCF, in r²SCAN and then Hartree–Fock, to choose its frozen core, 2 runs (1 atoms): 10 to 11 s each on 16 vCPUs (AMD EPYC, Intel Xeon).", "all-electron runs of a free atom in PySCF: a search of its configurations in r²SCAN, and then LDA, PBE0, ωB97M-V, Hartree–Fock, MP2 and CCSD(T), 2 runs (1 atoms): 89 to 340 s each on 16 vCPUs (AMD EPYC).", "all-electron runs of the pair at each distance in PySCF: a search of its configurations in r²SCAN, and then LDA, PBE0, ωB97M-V, Hartree–Fock, MP2 and CCSD(T) (2 atoms): 14,712 s on 32 vCPUs (AMD EPYC).", "a search of the pair's configurations, in all-electron Hartree–Fock in PySCF (2 atoms): 12,940 s on 32 vCPUs (AMD EPYC).", "all-electron runs of a free atom in PySCF, from each high-spin filling of its s and d orbitals: r²SCAN, LDA, PBE0, ωB97M-V, Hartree–Fock, MP2 and CCSD(T) (1 atoms): 779 s on 16 vCPUs (AMD EPYC).", "all-electron r²SCAN single points without spin in PySCF, of the pair and its atoms (2 atoms): 531 s on 16 vCPUs (AMD EPYC)."]}